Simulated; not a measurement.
{"title": "A matched pair for the selective deposition of Mo: MoCl₅, with EtOH as the inhibitor, on Mo(110) and on SiO₂", "precursor": "MoCl₅ [molybdenum pentachloride]", "inhibitor": "EtOH [ethanol]", "co-reactant": "H₂ [hydrogen]", "series": ["Selective deposition: MoCl₅ [molybdenum pentachloride], after EtOH [ethanol], on two surfaces. The first is each member in turn, and the second is amorphous SiO₂ with 4.1 OH per nm²", "Selective deposition: each precursor, after EtOH [ethanol], on two surfaces. The first is bare Mo(110), and the second is amorphous SiO₂ with 4.1 OH per nm²", "Selective deposition: MoCl₅ [molybdenum pentachloride], after each inhibitor, on two surfaces. The first is bare Mo(110), and the second is amorphous SiO₂ with 4.1 OH per nm²", "Selective deposition: MoCl₅ [molybdenum pentachloride], after EtOH [ethanol], on two surfaces. The first is bare Mo(110), and the second is each member in turn"], "method": "Plane-wave PAW DFT, on periodic slabs. Learned potentials quenched any glass and proposed the poses and paths, and r²SCAN+rVV10 refined the lowest, so it gives the structures, bond lengths and charges. The other functionals' energies are single points on those structures, with hybrids only where the slab has a gap. A lower pose or path may exist, and only a few sorts of first reaction were searched. On a layer those were up to three sorts at what is left of the surface, and one attack on the inhibitor.", "known_errors": "Such calculations failed our test of whether they predict a measured selectivity. A kinetic rule, which we fixed beforehand, turned their energies into a call of growth on one surface, on the other, or with no selectivity. It was right for 22 of 50 published cases (44%), where always saying “no selectivity” is right for 25. Of the 25 selective cases it got 6 and had 3 backwards, and it called 9 of the other 25 selective. Where all the functionals agreed it was right for 19 of 38. On 24 further cases it got 11, as does that same guess. This tests the slabs, the energies and that rule together, and says nothing of any one energy's accuracy. The simpler comparisons of rates that are given here weren't tested themselves, and neither they nor the methods' agreement should be read as a forecast of whether or where a film grows. Each surface is one small, ideal patch, which is taken to stay as it is. A rate is that of the most reactive site that was found, however scarce, so a face with few such sites can seem as reactive as one with many. Steps, grain boundaries, dirt, later reactions, the precursor's decomposition in the gas and the growth of nuclei are left out, so a ratio of first steps' rates isn't a film's selectivity. This method's transition states missed our check against measurements: r²SCAN+rVV10 put 18 of 19, mostly of small molecules on silicon and metals, lower against the gas than experiments do, and was off by 0.38 eV on average (76% of their mean size, or 3.7 decades in a rate at 250 °C), and rev-vdW-DF2 by 0.30 eV (59%). A second check judged r²SCAN+rVV10's mean errors by pass marks that we fixed beforehand. Its measurements are mostly of small molecules, and its desorptions mostly of weakly bound ones, near 200 K. The 55 free-energy barriers to desorption from metals were 22% off, mostly too high, which passes, but is no better than guessing one value for all (rev-vdW-DF2 was 30% off, mostly too low, and misses). Without Au and Ag r²SCAN+rVV10's error is 32%, which would miss. The 31 on bare oxides and graphite were 18% off, which passes (rev-vdW-DF2 was 29% off, and misses). The 20 prefactors of desorption were 1.5 decades off, mostly too high, which only just passes, but is no better than guessing one value for all. The 16 free-energy barriers to a first reaction on metals were 26% off, mostly too low, which misses (rev-vdW-DF2 was 26% off, mostly too low, and misses). The 14 free-energy barriers to a layer's decomposition on metals were 51% off, mostly too high, which misses, and is no better than guessing one value for all (rev-vdW-DF2 was 50% off, and misses). The worst was four times too high, in a perfect layer that left its fragments no free site, and 3 more layers gave no value. The 10 chances that a precursor reacts at a collision were 4.2 decades off, too high in 8, which misses, and is no better than guessing one value for all (rev-vdW-DF2 was 4.0 decades off, too high in 8, and misses). About half of those references are our estimates from the dose that saturates a face, whereas the calculation is for its best site. The 12 chances that H₂ or CH₄ reacts at a collision with a metal were 1.6 decades off, too high in 12, which passes (rev-vdW-DF2 was 1.0 decades off, too high in 10, and passes). The 43 full layers' densities were 27% off, which misses. On metals the outcome was right for 42 of 43 molecules that react on heating, and 18 of 27 that leave whole, which misses. Another 5 of its slowest cases hadn't ended. No rate was checked for a precursor of Mo, Ru or Hf, on a native oxide, or for any precursor on a layer. The SiO₂ slab isn't in its lowest form. The values here count from the slab as it was prepared, unless they say otherwise.", "definitions": "Energies are electronic ones, in eV, with no zero-point term. A binding energy, a top and a reaction energy count from the surface and the molecule apart, and are negative where they lie lower. A reaction's top is its highest saddle, or what stands in for one, and its products may lie higher still. Its barrier is that top above the whole molecule's bound state, as it's given. No barrier was searched between that state and the gas or a path's start, so the desorption barrier is taken as the binding's size. A reaction's values are those of the site where its path was followed, and its product may lie lower at another. A table of the fastest reaction's rates takes each method's own fastest at each temperature. But on a layer each reaction's way in from the gas was followed too, and gives the top where it's the harder step. A layer's loss counts from the intact layer, with any co-reactant apart. It's that of one of the better-held molecules, so a weaker one may go sooner, and the last ones later. A method that has no value for it is given r²SCAN+rVV10's in the fates. Those and the uptakes are a freshly dosed layer's, before any co-reactant. A star marks what is bound to the surface, and ·H a molecule or ligand that has taken up a hydrogen.", "rates": {"about": "Rates are by transition-state theory, from each named method's energies on r²SCAN+rVV10's structures, with a value for each temperature. The spread is the range of the methods' logarithms. rev-vdW-DF2 and optB88-vdW are close kin, so their agreement shows little. Gases are ideal, with their translation, rigid rotation, symmetry number and spin. Calculated vibrations are r²SCAN+rVV10's harmonic ones, of the whole molecule and of the surface's light atoms that it engages. A small imaginary one counts as real, and any under 50 cm⁻¹ is raised to that. Vibrations from the clean face are r²SCAN+rVV10's harmonic ones for the same sort of state without the inhibitor, so they leave out any entropy that crowding takes. Estimated vibrations come from a rule of ours, which turns a gas's rigid motions into soft vibrations and is fitted to calculated ones, so their prefactors are only typical ones. On 919 calculated states, most of them outside that fit, it misses the free energy's thermal part by 12% on average (about 13-fold in a rate at 280 °C), and by far more with bulky ligands, so it's shifted to match a like calculated state where there is one. Every site is taken to cover 0.2 nm², to match the calculated one, to ignore its neighbours and to trap each molecule that strikes it while it's empty. Desorption follows from that by detailed balance. “At once” marks a constant over kT/h, about 10¹³ s⁻¹, where this theory fails and no spread is given. A reaction's rate is how fast an unreacted site is converted for good, if that were its only reaction. A product can fall back until its by-product leaves, or until a further step uses it up, which is assumed to take a second. Only the time that a site spends unreacted is counted, so a rate can exceed that step's. A reaction with no barrier, whose product lies below the bound molecule, is taken straight from the gas, with no wait as that molecule, so its rate is an upper limit. A layer's group that leaves as a molecule counts as lost only once it's in the gas. An H atom that splits off an arriving molecule on a metal is assumed not to return. The rate includes the wait for a molecule, so it can't exceed the collisions, and methods that all reach that limit may still differ on the barrier. Tunnelling, other conformers and a weakly bound molecule's free gliding are left out, so the spread isn't the whole error. These are single steps on an ideal face, and not rates of growth.", "celsius": [250, 400, 550], "pressures_Pa": {"precursor": 10, "inhibitor": 100, "co-reactant": 100}}, "surfaces": {"Mo(110)": {"is": "bare Mo(110)", "work_function_eV": {"r²SCAN+rVV10": 4.74}}, "SiO₂": {"is": "amorphous SiO₂ with 4.1 OH per nm²", "note": "This is one patch of 1.5 nm² of one glass, whose sites differ from each other and from other patches'. It has strained small rings, and hollows about 5 Å deep.", "slab's_band_edges_from_the_vacuum_eV": {"r²SCAN+rVV10": {"highest_filled": -8.15, "lowest_empty": -1.93}, "HSE06-D3(BJ)": {"highest_filled": -9.09, "lowest_empty": -1.75}}}}, "precursor_on_the_clean_surfaces": {"Mo(110)": {"cell": "1.12 nm², 64 atoms before the gas, 3×3 k-points and 510 eV", "doubts": ["Some of these results are doubtful; see the notes after them."], "whole_molecule": {"held_by": "4 bonds between its Mo and the face's Mo and 8 bonds between its Cl and the face's Mo", "shortest_distances_Å": {"its Mo to the face's Mo": 2.58, "its Cl to the face's Mo": 2.41}, "its_most_stretched_bond": "Mo–Cl, by 16%", "bader_charge_of_the_bound_molecule_e": -1.8, "binding_energy_eV": {"r²SCAN+rVV10": -6.78, "rev-vdW-DF2": -6.31, "optB88-vdW": -6.23, "spread": "0.55 eV (8%)"}, "vibrations": "calculated", "desorption": {"log10_prefactor_per_second_at_400_C": 17.4, "log10_rate_constant_per_second": {"r²SCAN+rVV10": [-46.6, -32.3, -23.3], "rev-vdW-DF2": [-42.0, -28.8, -20.4], "optB88-vdW": [-41.3, -28.2, -19.9], "spread": [5.3, 4.1, 3.4]}}}, "fastest_reaction_by_r²SCAN+rVV10_at_400_C": {"equation": "MoCl₅ → MoCl₄* + Cl*", "doubts": ["Some of these results are doubtful; see the notes after them."], "sort": "scission of its Mo–Cl bond", "bader_charge_of_the_gas's_atoms_at_its_end_e": -2.19, "reaction_energy_eV": {"r²SCAN+rVV10": -7.56, "rev-vdW-DF2": -6.98, "optB88-vdW": -6.85, "spread": "0.71 eV (9%)"}, "vibrations": "calculated", "notes_on_the_results": {"doubts": ["No barrier was found on the path to its product, so its rate is an upper limit."]}}, "notes_on_the_results": {"doubts": ["The search for poses also met a reacted state (MoCl₅ → MoCl₃* + Cl* + Cl*) at about -7.7 eV in r²SCAN+rVV10, below the bound molecule and every product on the surface that is given. No path to it is given, so the molecule may be held more firmly than these values and rates suggest."]}}, "SiO₂": {"cell": "1.45 nm², 101 atoms before the gas, 1×1 k-points and 540 eV", "whole_molecule": {"held_by": "1 bond between its Mo and the face's O and 1 hydrogen bond between its Cl and the face's H", "shortest_distances_Å": {"its Mo to the face's O": 2.28, "its Cl to the face's H": 2.11}, "bader_charge_of_the_bound_molecule_e": -0.04, "binding_energy_eV": {"r²SCAN+rVV10": -1.08, "rev-vdW-DF2": -0.9, "optB88-vdW": -1.18, "HSE06-D3(BJ)": -1.15, "spread": "0.28 eV (26%)"}, "vibrations": "calculated", "desorption": {"log10_prefactor_per_second_at_400_C": 17.6, "log10_rate_constant_per_second": {"r²SCAN+rVV10": [8.3, 10.4, 11.7], "rev-vdW-DF2": [10.0, 11.7, 12.8], "optB88-vdW": [7.4, 9.7, 11.1], "HSE06-D3(BJ)": [7.6, 9.9, 11.3], "spread": [2.6, 2.0, 1.7]}}}, "fastest_reaction_by_r²SCAN+rVV10_at_400_C": {"equation": "O–H* + MoCl₅ → O–MoCl₄* + HCl", "doubts": ["Some of these results are doubtful; see the notes after them."], "sort": "exchange of its Cl with the face's O–H", "lengths_at_its_top_Å": {"O–H, parting": 1.83, "H–Cl, forming": 1.31, "Mo–O, forming": 1.96}, "reaction_energy_with_the_by_product_in_the_gas_eV": {"r²SCAN+rVV10": -0.2, "rev-vdW-DF2": -0.15, "optB88-vdW": -0.4, "HSE06-D3(BJ)": -0.35, "spread": "0.25 eV (125%)"}, "the_same_with_the_product_settled_to_a_lower_form_which_the_rates_do_not_use_eV": {"r²SCAN+rVV10": -0.67, "rev-vdW-DF2": -0.5, "optB88-vdW": -0.65, "HSE06-D3(BJ)": -0.72, "spread": "0.22 eV (33%)"}, "desorption_barrier_of_the_by_product_eV": {"r²SCAN+rVV10": 0.34, "rev-vdW-DF2": 0.31, "optB88-vdW": 0.4, "HSE06-D3(BJ)": 0.37, "spread": "0.09 eV (26%)"}, "vibrations": "calculated", "log10_prefactor_per_second_at_400_C": 13.3, "notes_on_the_results": {"doubts": ["Another proposed path, which might be lower, came to nothing in DFT."]}}, "other_reactions": [{"equation": "MoCl₅ → MoCl₄* + Cl*", "no_result": "DFT followed it, but its top, its product or its rate was unsound, so its values are left out. As calculated it wasn't clearly faster than those that are given, though it might be."}]}}, "inhibitor_on_the_clean_surfaces": {"Mo(110)": {"cell": "1.12 nm², 64 atoms before the gas, 3×3 k-points and 540 eV", "whole_molecule": {"held_by": "2 bonds between its O and the face's Mo", "shortest_distances_Å": {"its O to the face's Mo": 2.36}, "its_most_stretched_bond": "C–O, by 3%", "bader_charge_of_the_bound_molecule_e": -0.04, "binding_energy_eV": {"r²SCAN+rVV10": -1.08, "rev-vdW-DF2": -0.92, "optB88-vdW": -0.96, "spread": "0.16 eV (15%)"}, "vibrations": "calculated", "desorption": {"log10_prefactor_per_second_at_400_C": 16.4, "log10_rate_constant_per_second": {"r²SCAN+rVV10": [7.1, 9.2, 10.5], "rev-vdW-DF2": [8.7, 10.4, 11.5], "optB88-vdW": [8.4, 10.2, 11.3], "spread": [1.6, 1.2, 1.0]}}}, "fastest_reaction_by_r²SCAN+rVV10_at_400_C": {"equation": "EtOH → OEt* + H*, by O–H scission", "sort": "scission of its O–H bond", "lengths_at_its_top_Å": {"O–H, parting": 1.18}, "bader_charge_of_the_gas's_atoms_at_its_end_e": -1.13, "vibrations": "calculated", "log10_prefactor_per_second_at_400_C": 13.1}, "other_reactions": [{"equation": "EtOH → C₂H₅O* + H*, by C–H scission"}]}, "SiO₂": {"cell": "1.45 nm², 101 atoms before the gas, 1×1 k-points and 540 eV", "whole_molecule": {"held_by": "1 hydrogen bond between its O and the face's H and 1 hydrogen bond between its H and the face's O", "shortest_distances_Å": {"its O to the face's H": 1.59, "its H to the face's O": 1.91}, "bader_charge_of_the_bound_molecule_e": 0.04, "binding_energy_eV": {"r²SCAN+rVV10": -1.0, "rev-vdW-DF2": -0.98, "optB88-vdW": -1.11, "HSE06-D3(BJ)": -1.01, "ωB97M-V": -0.96, "spread": "0.15 eV (15%)"}, "vibrations": "calculated", "desorption": {"log10_prefactor_per_second_at_400_C": 16.8, "log10_rate_constant_per_second": {"r²SCAN+rVV10": [8.3, 10.2, 11.4], "rev-vdW-DF2": [8.5, 10.4, 11.5], "optB88-vdW": [7.3, 9.4, 10.7], "HSE06-D3(BJ)": [8.2, 10.1, 11.3], "ωB97M-V": [8.7, 10.5, 11.6], "spread": [1.4, 1.1, 0.9]}}}, "fastest_reaction_by_r²SCAN+rVV10_at_400_C": {"equation": "OH* + EtOH → OEt* + H₂O", "doubts": ["Some of these results are doubtful; see the notes after them."], "sort": "condensation of its O–H with the face's O–H group", "lengths_at_its_top_Å": {"O–H, parting": 1.16, "Si–O, forming": 1.79, "H–O, forming": 1.18}, "reaction_energy_with_the_by_product_in_the_gas_eV": {"r²SCAN+rVV10": -0.16, "rev-vdW-DF2": -0.16, "optB88-vdW": -0.21, "HSE06-D3(BJ)": -0.16, "ωB97M-V": -0.19, "spread": "0.05 eV (31%)"}, "desorption_barrier_of_the_by_product_eV": "The products lie under 0.1 eV higher apart than where the path ended, which may be a strained state.", "vibrations": "calculated", "log10_prefactor_per_second_at_400_C": 11.5, "notes_on_the_results": {"doubts": ["A stretch of its way has no located saddle, and a higher one may lie there.", "One of its bonds parts where no saddle was located, so its saddle is that of another stage."]}}, "other_reactions": [{"equation": "EtOH → OEt* + H*, by O–H scission, opening one of the face's Si–O bonds", "notes_on_the_results": {"doubts": ["At 400 °C its product mostly falls back.", "A path with a saddle 0.37 eV lower was passed over, for its poorer product or its other stages."]}}]}}, "inhibitor_layers": {"Mo(110)": {"form": "a layer of C₂H₅O from EtOH, held by O–Mo bonds (EtOH → C₂H₅O* + ½ H₂)", "molecules_in_the_cell": 9, "molecules_per_nm2": 5.9, "height_Å": 4.6, "bonds_to_the_face": {"O–Mo": {"for_each_molecule": 2.9, "mean_Å": 2.21}}, "share_of_the_face_hidden_from_above": 0.95, "widest_opening_from_above_Å": 1.1, "widest_opening_with_one_missing_Å": 2.2, "energy_of_adding_the_first_eV": {"r²SCAN+rVV10": -2.02, "rev-vdW-DF2": -1.87, "optB88-vdW": -1.95, "spread": "0.15 eV (7%)"}, "loss_by_heat": {"equation": "C₂H₅O* → C₂H₅* + O*", "doubts": ["Some of these results are doubtful; see the notes after them."], "reaction_energy_eV": {"r²SCAN+rVV10": -0.83, "rev-vdW-DF2": -0.69, "optB88-vdW": -0.66, "spread": "0.17 eV (20%)"}, "vibrations": "calculated and estimated", "log10_rate_of_crossing_its_top_per_molecule_per_second": {"r²SCAN+rVV10": [4.6, 6.6, 7.9], "rev-vdW-DF2": [5.2, 7.1, 8.3], "optB88-vdW": [5.3, 7.2, 8.3], "spread": [0.7, 0.6, 0.4]}, "notes_on_the_results": {"doubts": ["In C₂H₅O* → C₂H₅* + O* nothing was followed to the gas. Its products were reached by no joined path, and may still lie far above their lowest places. So the molecule may decompose nearly as fast as it crosses that top.", "Its reaction energy is that of a lower form of the product, to which no way was calculated.", "The layer is crowded, in that its weakest molecule gains 1.0 eV less than a lone one in r²SCAN+rVV10. Any one molecule's loss can relieve that, so a fast loss may only thin the layer."]}}}, "SiO₂": {"form": "a layer of C₂H₅O from EtOH, held by O–Si bonds, in place of some of the face's OH (EtOH + OH* → C₂H₅O* + H₂O)", "molecules_in_the_cell": 5, "molecules_per_nm2": 3.4, "height_Å": 2.1, "bonds_to_the_face": {"O–Si": {"for_each_molecule": 1.0, "mean_Å": 1.61}}, "hydrogen_bonds": {"the face's O–H to its O": {"for_each_molecule": 0.2, "mean_Å": 2.04}}, "share_of_the_face_hidden_from_above": 0.62, "widest_opening_from_above_Å": 4.2, "widest_opening_with_one_missing_Å": 4.8, "face's_protons_left_in_the_cell": {"O–H": 1}, "energy_of_adding_the_first_eV": {"r²SCAN+rVV10": -0.2, "rev-vdW-DF2": -0.21, "optB88-vdW": -0.29, "HSE06-D3(BJ)": -0.23, "ωB97M-V": -0.24, "spread": "0.09 eV (45%)"}, "loss_by_heat": {"equation": "C₂H₅O* + H* → EtOH", "doubts": ["Some of these results are doubtful; see the notes after them."], "reaction_energy_with_the_by_product_in_the_gas_eV": {"r²SCAN+rVV10": 2.22, "rev-vdW-DF2": 2.04, "optB88-vdW": 2.22, "HSE06-D3(BJ)": 2.13, "ωB97M-V": 2.23, "spread": "0.19 eV (9%)"}, "vibrations": "calculated", "log10_rate_per_molecule_per_second": {"r²SCAN+rVV10": [-3.4, 0.7, 3.0], "rev-vdW-DF2": [-1.8, 1.7, 3.7], "optB88-vdW": [-3.4, 0.9, 3.3], "HSE06-D3(BJ)": [-2.7, 0.9, 3.1], "ωB97M-V": [-3.6, 0.3, 2.6], "spread": [1.8, 1.4, 1.1]}, "notes_on_the_results": {"doubts": ["Another proposed path, which might be lower, came to nothing in DFT.", "The step C₂H₅O* + H* → EtOH uses up a cell's 1 remaining acidic H, so by itself it can take at most 1 of its 5 molecules, and only thins the layer."]}}, "loss_by_H₂": {"equation": "C₂H₅O* + H₂ → EtOH + H*", "doubts": ["Some of these results are doubtful; see the notes after them."], "reaction_energy_with_the_by_product_in_the_gas_eV": {"r²SCAN+rVV10": 1.33, "rev-vdW-DF2": 1.22, "optB88-vdW": 1.37, "HSE06-D3(BJ)": 1.21, "ωB97M-V": 1.31, "spread": "0.16 eV (12%)"}, "vibrations": "calculated", "log10_rate_per_molecule_per_second": {"r²SCAN+rVV10": [-17.4, -12.7, -9.7], "rev-vdW-DF2": [-16.9, -12.3, -9.4], "optB88-vdW": [-17.4, -12.7, -9.7], "HSE06-D3(BJ)": [-17.2, -12.5, -9.5], "ωB97M-V": [-18.4, -13.4, -10.3], "spread": [1.5, 1.1, 0.9]}, "notes_on_the_results": {"doubts": ["One of its bonds parts where no saddle was located, so its saddle is that of another stage."]}}, "notes_on_the_results": {"doubts": ["By r²SCAN+rVV10 this form wouldn't be taken up in 100 s at 100 Pa and then stay for a second, between 100 and 300 °C, so the layer may not form."]}}}, "precursor_on_a_full_layer": {"Mo(110)": {"note": "These take the layer as given, though r²SCAN+rVV10 doesn't show it to stay at 250 or 400 or 550 °C.", "cell": "1.54 nm², with 160 atoms in the slab and its layer, 2×2 k-points and a cutoff of 540 eV", "doubts": ["Some of these results are doubtful; see the notes after them."], "not_searched": ["No further reaction was searched, since in the learned potential the precursor reacts freely with the face itself."], "whole_molecule": {"held_by": "the charge that it has traded with the surface, with no bond or hydrogen bond, going by distances", "shortest_distances_Å": {"its Mo to an inhibitor's H": 2.81}, "height_of_its_Mo_above_the_undisturbed_layer's_highest_heavy_atom_Å": 2.4, "bader_charge_of_the_bound_molecule_e": -0.9, "binding_energy_eV": {"r²SCAN+rVV10": -2.65, "rev-vdW-DF2": -2.12, "optB88-vdW": -2.4, "spread": "0.53 eV (20%)"}, "vibrations": "estimated", "desorption": {"log10_prefactor_per_second_at_400_C": 16.8, "log10_rate_constant_per_second": {"r²SCAN+rVV10": [-7.3, -1.9, 1.5], "rev-vdW-DF2": [-2.2, 2.1, 4.8], "optB88-vdW": [-4.9, 0.0, 3.0], "spread": [5.1, 4.0, 3.3]}}}, "fastest_reaction_by_r²SCAN+rVV10_at_400_C": {"equation": "MoCl₅ → MoCl₄* + Cl*", "doubts": ["Some of these results are doubtful; see the notes after them."], "sort": "scission of its Mo–Cl bond", "reaction_energy_eV": {"r²SCAN+rVV10": -4.04, "rev-vdW-DF2": -3.32, "optB88-vdW": -3.22, "spread": "0.82 eV (20%)"}, "vibrations": "from the clean face and estimated", "notes_on_the_results": {"doubts": ["No barrier was found on the path to its product, so its rate is an upper limit.", "That nothing hinders its way from the gas is the learned potential's finding alone.", "The search moved inhibitors by up to 1.7 Å across the face, and the energies include that. No barrier to those moves was calculated, so the layer may block more than this shows.", "Other bonds changed too, or an inhibitor was pushed up, and the energies include that."]}}, "notes_on_the_results": {"doubts": ["The bound precursor is partly or wholly an ion, with no bond to the face or the layer. Such ions repel, so this binding holds only for about one to a cell, and doesn't show that they would fill the sites. No hybrid checked that transfer of charge, which semilocal functionals tend to overstate."]}}, "SiO₂": {"note": "These take the layer as given, though r²SCAN+rVV10 doesn't show it to stay at 250 or 400 or 550 °C.", "cell": "1.45 nm², with 131 atoms in the slab and its layer, 1×1 k-points and a cutoff of 540 eV", "not_searched": ["The clean face's reaction MoCl₅ → MoCl₄* + Cl* wasn't searched here."], "whole_molecule": {"held_by": "no bond or hydrogen bond, going by distances", "shortest_distances_Å": {"its Cl to an inhibitor's H": 2.81}, "height_of_its_Mo_above_the_undisturbed_layer's_highest_heavy_atom_Å": 0.0, "bader_charge_of_the_bound_molecule_e": 0.0, "binding_energy_eV": {"r²SCAN+rVV10": -0.63, "rev-vdW-DF2": -0.55, "optB88-vdW": -0.85, "HSE06-D3(BJ)": -0.81, "spread": "0.30 eV (48%)"}, "vibrations": "estimated", "desorption": {"log10_prefactor_per_second_at_400_C": 16.5, "log10_rate_constant_per_second": {"r²SCAN+rVV10": [11.9, 13.0, "at once"], "rev-vdW-DF2": [12.6, "at once", "at once"], "optB88-vdW": [9.7, 11.2, 12.2], "HSE06-D3(BJ)": [10.1, 11.6, 12.4], "spread": [2.9, null, null]}}}, "fastest_reaction_by_r²SCAN+rVV10_at_400_C": {"equation": "[C₂H₅O]* + MoCl₅ → Cl* + [C₂H₅O]MoCl₄, where the inhibitor's group is in square brackets", "sort": "an attack at the O that anchors the inhibitor, with a ligand going to the face's Si", "lengths_at_its_top_Å": {"Mo–Cl, parting": 2.57, "O–Si, parting": 2.4, "Mo–O, forming": 1.91, "Cl–Si, forming": 2.2}, "reaction_energy_with_the_by_product_in_the_gas_eV": {"r²SCAN+rVV10": -0.01, "rev-vdW-DF2": 0.01, "optB88-vdW": 0.09, "HSE06-D3(BJ)": -0.03, "spread": "0.12 eV"}, "desorption_barrier_of_the_by_product_eV": {"r²SCAN+rVV10": 0.77, "rev-vdW-DF2": 0.71, "optB88-vdW": 1.03, "HSE06-D3(BJ)": 0.89, "spread": "0.32 eV (42%)"}, "vibrations": "calculated and estimated", "log10_prefactor_per_second_at_400_C": 11.1}, "other_reactions": [{"equation": "O–H* + MoCl₅ → O–MoCl₄* + HCl", "doubts": ["Some of these results are doubtful; see the notes after them."], "r²SCAN+rVV10": {"reaction_energy_with_the_by_product_in_the_gas_eV": 0.05}, "notes_on_the_results": {"doubts": ["Other bonds changed too, or an inhibitor was pushed up, and the energies include that."]}}]}}, "precursor_on_a_layer_with_one_molecule_missing": {"Mo(110)": {"note": "These take the layer as given, though r²SCAN+rVV10 doesn't show it to stay at 250 or 400 or 550 °C.", "cell": "1.54 nm², with 152 atoms in the slab and its layer, 2×2 k-points and a cutoff of 540 eV", "doubts": ["Some of these results are doubtful; see the notes after them."], "whole_molecule": {"held_by": "bonding of its Mo to the face's Mo and bonding of its Cl to the face's Mo", "shortest_distances_Å": {"its Mo to the face's Mo": 2.56}, "height_of_its_Mo_above_the_undisturbed_layer's_highest_heavy_atom_Å": -1.9, "bader_charge_of_the_bound_molecule_e": -2.31, "binding_energy_eV": {"r²SCAN+rVV10": -5.56, "rev-vdW-DF2": -4.86, "optB88-vdW": -4.8, "spread": "0.76 eV (14%)"}, "vibrations": "estimated", "desorption": {"log10_prefactor_per_second_at_400_C": 18.1, "log10_rate_constant_per_second": {"r²SCAN+rVV10": [-34.2, -22.5, -15.1], "rev-vdW-DF2": [-27.4, -17.3, -10.9], "optB88-vdW": [-26.9, -16.9, -10.5], "spread": [7.3, 5.6, 4.6]}}}, "reactions": "No further reaction was searched, since in the learned potential the precursor reacts freely with the face itself. The products of scission of its Mo–Cl bond didn't keep their bonds as DFT relaxed them.", "notes_on_the_results": {"doubts": ["The search met a form of the layer that lies 0.16 eV below the one that it was given, and its energies count from that.", "The search moved inhibitors by up to 2.3 Å across the face, and the energies include that. No barrier to those moves was calculated, so the layer may block more than this shows."]}}, "SiO₂": {"note": "These take the layer as given, though r²SCAN+rVV10 doesn't show it to stay at 250 or 400 or 550 °C.", "cell": "1.45 nm², with 125 atoms in the slab and its layer, 1×1 k-points and a cutoff of 540 eV", "not_searched": ["The clean face's reaction MoCl₅ → MoCl₄* + Cl* wasn't searched here."], "whole_molecule": {"held_by": "bonding of its Mo to the face's O", "shortest_distances_Å": {"its Mo to the face's O": 2.25}, "height_of_its_Mo_above_the_undisturbed_layer's_highest_heavy_atom_Å": 1.5, "bader_charge_of_the_bound_molecule_e": -0.09, "binding_energy_eV": {"r²SCAN+rVV10": -1.08, "rev-vdW-DF2": -0.94, "optB88-vdW": -1.16, "HSE06-D3(BJ)": -1.12, "spread": "0.22 eV (20%)"}, "vibrations": "estimated", "desorption": {"log10_prefactor_per_second_at_400_C": 17.6, "log10_rate_constant_per_second": {"r²SCAN+rVV10": [7.7, 9.9, 11.3], "rev-vdW-DF2": [9.0, 11.0, 12.2], "optB88-vdW": [6.9, 9.3, 10.8], "HSE06-D3(BJ)": [7.4, 9.7, 11.1], "spread": [2.1, 1.7, 1.4]}}}, "other_reactions": [{"equation": "[C₂H₅O]* + MoCl₅ → Cl* + [C₂H₅O]MoCl₄, where the inhibitor's group is in square brackets", "r²SCAN+rVV10": {"reaction_energy_with_the_by_product_in_the_gas_eV": -0.03}}]}}, "comparison": {"about": "These are calculated steps on ideal slabs, and no forecast of whether or where a film grows, even where the methods agree. A rule that we built on such steps called 22 of 50 published cases of selective deposition rightly (44%), where always saying “no selectivity” gets 25. What follows comes from the same states as the rates above. The precursor's uptake is how often an empty site gains it for at least a second. Where the bound molecule stays that long, every collision is assumed to count, less any that a calculated saddle before that state turns back. Otherwise it's the collisions times the chance of its likeliest reaction that leaves its central atom there. It has a range where a product can fall back or carry that atom off, or where the whole molecule, if it ignored its neighbours, would fill most sites but leaves within a second, as the further step that uses that state up takes a second or no time. Where r²SCAN+rVV10 has a by-product leave within that second, its calculated exit is the further step, and gives no range. By our own criterion the inhibitor stays where a lone molecule takes the layer's form within 100 s at 100 Pa, and then can't return to the gas within a second. A form that loses an H to a metal, or an acidic one to a bare metallic nitride's N or a metal's adsorbed O (whose hop to the metal is assumed), stays instead unless it's over 0.2 eV uphill in free energy, with that H adsorbed or gone as H₂ at 0.1 Pa, and always where we lack the H's energy. The layer is then taken to be complete, unless heat removes one of its molecules, or takes one over the top of a scission on a metal (other than a β hydrogen's), within a second, which may only thin it, and the precursor then has no rate. Nor has it where a form that wouldn't last crosses such a top, or loses one of two fragments other than H, sooner than it returns to the gas. Otherwise, where no form stays the surface is taken to be clean, though a few molecules may still break there, and where only another form does, whose layer wasn't calculated, the precursor has no rate. A layer is full by our own cut-off on what a further molecule gains, and a missing molecule's site is as it was before the inhibitor came. Further bonds, cross-links and reactions of a molecule's leftover ligands are left out, and only a few sorts of loss were searched. A form that has given off a by-product is assumed not to return, though on a hydroxylated oxide it might, by taking a neighbouring OH's proton.", "the_inhibitor's_fate": {"Mo(110)": {"r²SCAN+rVV10": ["thins or decomposes", "thins or decomposes", "thins or decomposes"], "rev-vdW-DF2": ["thins or decomposes", "thins or decomposes", "thins or decomposes"], "optB88-vdW": ["thins or decomposes", "thins or decomposes", "thins or decomposes"]}, "SiO₂": {"r²SCAN+rVV10": ["reacts too slowly to stay", "is thinned by heat", "is thinned by heat"], "rev-vdW-DF2": ["reacts too slowly to stay", "reacts too slowly to stay", "is thinned by heat"], "optB88-vdW": ["reacts too slowly to stay", "is thinned by heat", "is thinned by heat"], "HSE06-D3(BJ)": ["reacts too slowly to stay", "reacts too slowly to stay", "reacts too slowly to stay"], "ωB97M-V": ["reacts too slowly to stay", "reacts too slowly to stay", "reacts too slowly to stay"]}}, "log10_of_the_precursor's_uptake_on_Mo(110)_over_that_on_SiO₂": {"without the inhibitor": {"r²SCAN+rVV10": [1.0, 1.8, 2.2], "rev-vdW-DF2": [2.0, 2.5, 2.8], "optB88-vdW": [0.0, 0.4, 1.0], "spread": [2.0, 2.1, 1.8]}}, "at_400_C": {"the inhibitor": "By r²SCAN+rVV10, on Mo(110) the inhibitor thins or decomposes, and on SiO₂ it is thinned by heat. On Mo(110) heat breaks up a better-held molecule of the layer in very roughly 10^-7 s (C₂H₅O* → C₂H₅* + O*, -0.8 eV), though its fragments may rejoin. What that leaves can differ from the calculated gap. On SiO₂ heat removes a better-held molecule of the layer in very roughly 10^-1 s (C₂H₅O* + H* → EtOH, +2.2 eV), but that uses up the acidic H, and so only thins it. What that leaves can differ from the calculated gap. By rev-vdW-DF2, HSE06-D3(BJ) and ωB97M-V, on SiO₂ it reacts too slowly to stay.", "without the inhibitor": "By r²SCAN+rVV10, on Mo(110) the precursor binds by 6.8 eV and stays, and is assumed to be taken up at every collision, which is an upper limit, as any barrier on its way in is left out. On SiO₂ the precursor is taken up by reacting (O–H* + MoCl₅ → O–MoCl₄* + HCl), at about 10^2 s⁻¹. On SiO₂ that reaction may have an easier way than the one that is given, so the rate may be too low. Its calculated uptake is at least tenfold faster on Mo(110) by r²SCAN+rVV10 and rev-vdW-DF2, but within tenfold on the two by optB88-vdW. It's over 1 s⁻¹ on both by all 3 methods."}}, "run_times": {"about": "Measured hours of all the calculations that this pair draws on, most of which other records share. A card is a GPU.", "programs": ["dft", "dft", "PET-MAD-S 1.6.0", "simple-dftd3 1.7"], "r²SCAN+rVV10": {"core_hours": 1477.21}, "rev-vdW-DF2": {"core_hours": 139.99}, "optB88-vdW": {"core_hours": 141.59}, "HSE06-D3(BJ)": {"core_hours": 1.73, "card_hours": 0.27}, "ωB97M-V": {"core_hours": 0.88, "card_hours": 0.2}, "searches, and other runs": {"core_hours": 636.03, "card_hours": 0.23}}}